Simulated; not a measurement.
{"formula": "Tl3Zn2Cl2F5", "space_group": "I4/mmm", "property": "orbital make-up of the electronic states", "method": {"name": "r²SCAN+rVV10, with Löwdin's projections of the states", "program": "our DFT code", "known_error": "In our tests on 61 crystals, our DFT code and VASP agreed within 0.05 eV on a centre and 1 point on a share nine times in ten, but another choice of orbitals often changes a share by 10 to 60% of itself, and typically moves a centre by 0.1 eV, or by 0.3 for an early metal's d and 0.7 for a metal's p."}, "notes": ["Our DFT code projects the states on free atoms' orbitals, made orthogonal by Löwdin's method, and our own script averages over energy, so counts and shares are approximate.", "A shell's centre is the mean energy of the middle 80% of its filled states, over all its element's atoms, and its marks are the means around their 10% and 90% points. Its count includes its share of the bonds, so a formally empty shell has one too.", "What a shell has below the lowest energy that is counted, as in the 2s bands of N, O and F, is left out, so its count can be short.", "In our tests against measurement (in arXiv:1505.05245 and arXiv:2007.11150), r²SCAN put the d states of Zn and Cd 1.6 to 3.2 eV too high.", "Energies are from the valence-band top, and states are counted down to −12 eV, or −17 for Tl 6s and Zn 3d. A shell may have gaps between its marks, so its centre is a mean and needn't be a level. Weight in a distant band can pull a mark far out, and the centre too.", "The shares of the highest filled and the lowest empty state are means over any states that are degenerate with them. Those within 0.3 eV can differ, since a flatter band nearby can outweigh that state.", "The rest of the states lies in shells that aren't named, such as most elements' outer s, or in no orbital, as between the atoms. Most metals' empty p shells aren't projected on, so their neighbours' counts and shares take in part of that weight.", "These states are calculated without spin–orbit coupling, which would split Tl 6p.", "The remaining notes are on the crystal's structure and ground state.", "Without spin–orbit coupling, the gap in r²SCAN+rVV10 of a halide of Tl or Pb is typically about 10% too narrow.", "With spin–orbit coupling a gap in r²SCAN+rVV10 is usually too narrow, so it needn't be nearer the real one than the gap without."], "caution": "The crystal's structure or ground state is in some doubt; see the notes after the results.", "structure": {"cell": {"a": 4.273, "c": 23.179}, "sites": [["Tl", "2a", 0, 0, 0], ["Tl", "4e", 0, 0, 0.1686], ["Zn", "4e", 0, 0, 0.4144], ["Cl", "4e", 0, 0, 0.3117], ["F", "2b", 0, 0, 0.5], ["F", "8g", 0, 0.5, 0.0838]], "relaxed_in": "r²SCAN+rVV10", "starting_structure": "a calculated one from the Alexandria database"}, "values": {"filled_shells": {"Tl 6s": {"electrons_per_atom": 1.9, "centre_eV": -2.99, "lower_mark_eV": -6.0, "upper_mark_eV": -0.6}, "Tl 6p": {"electrons_per_atom": 0.5, "centre_eV": -3.88, "lower_mark_eV": -5.8, "upper_mark_eV": -1.9}, "Zn 3d": {"electrons_per_atom": 10.0, "centre_eV": -5.47, "lower_mark_eV": -6.6, "upper_mark_eV": -3.6}, "Cl 3p": {"electrons_per_atom": 5.4, "centre_eV": -2.9, "lower_mark_eV": -5.2, "upper_mark_eV": -1.1}, "F 2p": {"electrons_per_atom": 5.7, "centre_eV": -4.13, "lower_mark_eV": -6.5, "upper_mark_eV": -2.6}}, "shares_within_0.3_eV_of_the_valence_band_top_percent": {"Tl 6s": 46, "Cl 3p": 45, "F 2p": 5, "Tl 6p": 2, "the rest": 1}, "shares_within_0.3_eV_of_the_conduction_band_bottom_percent": {"Tl 6p": 55, "Cl 3p": 6, "F 2p": 6, "Tl 6s": 3, "the rest": 30}, "shares_of_the_highest_filled_state_percent": {"Tl 6s": 48, "Cl 3p": 46, "F 2p": 5, "Tl 6p": 1, "the rest": 1}, "shares_of_the_lowest_empty_state_percent": {"Tl 6p": 59, "Cl 3p": 6, "F 2p": 5, "Tl 6s": 2, "Zn 3d": 1, "the rest": 27}}, "ground_state": {"method": "r²SCAN+rVV10", "program": "our DFT code", "energy_above_hull_meV_per_atom": 37, "magnetic_order": "none"}, "notes_on_the_results": {"notes": ["The remaining notes are on the crystal's structure and ground state.", "The crystal's strongest bonds, judged by their lengths, formed layers before its relaxation, and now form a three-dimensional network."]}, "run_times": {"this_property": ["Our DFT code, r²SCAN+rVV10 single point with density of states (12 atoms, 6×6×6 k-mesh, 13×13×13 k-mesh for the density of states): 19 s on 16 vCPUs (AMD EPYC)."]}}